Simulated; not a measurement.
{"formula": "NiRe2O8", "space_group": "C2/m", "property": "lattice thermal conductivity", "of": {"temperature_K": 300}, "method": {"name": "the phonons' Boltzmann equation by relaxation times, with three-phonon and isotope scattering but none by spins, and wave-like tunnelling between branches, on forces from r²SCAN+U+rVV10", "program": "The DFT code and phono3py 4.13, with our own scripts for the force constants", "known_error": "In our tests near 300 K, some in PBEsol, crystals that were too anharmonic for this method or had imaginary modes came out at 0.3 to 4 times the measured value."}, "notes": ["The crystal is taken as perfectly ordered, and any mixing of its elements on one kind of site, as in a solid solution, would usually lower the conductivity, and greatly if their masses differ widely.", "An element's sites are numbered in the order in which the structure lists them.", "Wavevectors q are in the reciprocal axes of the conventional cell.", "The values leave out spin–orbit coupling.", "The remaining notes are on the crystal's structure and ground state.", "In our tests on oxides of divalent Mn or Ni, the gap in r²SCAN with a U was mostly too narrow, by up to 1.8 eV.", "r²SCAN+U+rVV10 can choose the wrong magnetic order, or give one to a crystal that really has none."], "caution": "Some of these results are doubtful; see the notes after them.", "values": {"conductivity_W_per_m_K": null}, "structure": {"cell": {"a": 9.624, "b": 5.747, "c": 5.658, "beta": 91.65}, "sites": [["Ni", "2a", 0, 0, 0], ["Re", "4i", 0.3277, 0, 0.294], ["O", "4i", 0.1483, 0, 0.2579], ["O", "4i", 0.3623, 0, 0.5924], ["O", "8j", 0.1069, 0.2506, 0.8335]], "relaxed_in": "r²SCAN+U+rVV10 (U = 2.4 eV on Ni)", "starting_structure": "a calculated one from the Materials Project"}, "ground_state": {"method": "r²SCAN+U+rVV10", "program": "dft", "energy_above_hull_meV_per_atom": 0, "magnetic_order": "ferromagnetic", "kind_of_order_is_decided_in_this_method": false}, "notes_on_the_results": {"notes": ["The conductivity isn't settled, since the fitted force constants give imaginary phonons, among them one of 12i cm⁻¹ at q = (1/2, 1/2, 1/2) (in the Brillouin zone of C2/m), with 48% of its kinetic energy on O (23% on O2 and 16% on O3), 36% on Re and 15% on Ni, so the crystal may be unstable at 0 K in this method, though the error from the fit or the k-points can be as large in a soft mode.", "With the imaginary modes simply left out, phono3py gives 1.3 W/(m K) at 300 K, as a mean over directions, with principal values from 0.78 to 1.6. That is by relaxation times and tunnelling, and without four-phonon scattering. It may be far off, and counts as no value. In our test in DFT, five real crystals with modes of up to 110i cm⁻¹ came out at 0.3 to 1.9 times their measured conductivities.", "The forces are those of the ferromagnetic state that was calculated, at 0 K. Its spins then have less symmetry than the crystal, so the fit averages the force constants over their domains, and misses the harmonic forces by 0.7%. Heat that the spins carry is left out, and so is their scattering of phonons. That scattering would lower the lattice's part, above all where the spins are disordered. In our test at 300 K, MnF₂, MnO and MnTe, and NiO and Fe₂O₃ with a U, came out at 0.7 to 1.4 times their measured conductivities, but Cr₂O₃ at 3.4 times.", "In its harmonic spectrum, by frozen waves, a mode at Γ or on the zone's boundary is too soft, beside the calculation's noise, to be sure of its frequency or that it's real.", "The remaining notes are on the crystal's structure and ground state.", "The crystal's relaxation began in space group P-3 with 11 atoms in the primitive cell, and didn't keep that symmetry.", "The magnetic order is undecided, since an order that lay near or below parallel spins in rougher runs has no final run on this structure."]}, "run_times": {"this_property": ["Drawing of randomly displaced supercells: 3 s on 4 vCPUs (AMD EPYC).", "r²SCAN+U+rVV10 single point, 36 runs (spin-polarised): from 22 s (132 atoms, 1 k-point) to 3.1 min (220 atoms, 4 k-points) on 16 vCPUs (AMD EPYC), summing to 49 min.", "PBEsol+U single point, 2 runs (spin-polarised): 10 s (44 atoms, 16 k-points) and 14 s (11 atoms, 252 k-points) on 16 vCPUs (AMD EPYC).", "PBEsol+U relaxation, 3 runs (44 atoms, spin-polarised): from 17 s (16 k-points, 2 steps) to 65 s (16 k-points, 10 steps) on 16 vCPUs (AMD EPYC), summing to 2.1 min.", "PBEsol+U single point with band energies, 2 runs (11 atoms, 252 k-points, spin-polarised): 12 s (bands at 31 k-points) and 16 s (bands at 203 k-points) on 16 vCPUs (AMD EPYC).", "PBEsol+U DFPT permittivity and Born charges with their ground state (11 atoms, 48 k-points, further k-points of its own for the field's response, spin-polarised): 25 s on 16 vCPUs (AMD EPYC).", "phono3py, harmonic phonons, after a fit of force constants to given forces (11 atoms, 810 q-points): 61 s on 16 vCPUs (AMD EPYC).", "phono3py, phonon Boltzmann transport by relaxation times with three-phonon scattering, after a fit of force constants to given forces (11 atoms, 810 q-points): 3.5 min on 16 vCPUs (AMD EPYC).", "Together these used 15 vCPU-hours."]}}